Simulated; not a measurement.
{"formula": "Mn2Co2NiRhAl2", "space_group": "P-4m2", "property": "magnetic ground state among collinear orders", "method": {"name": "r²SCAN", "program": "dft", "known_error": "On metals of V to Ni other than oxides and halides in our tests, it told rightly whether a magnet has a net moment or is an antiferromagnet in 82 of 96, made strong magnets' net moments 14% too large on average, and gave moments to 13 of 22 that have no magnetic order. Its competing phases and elements may have used any of our builds. Put on one zero, their energies agreed within 0.13 meV per atom in nine of ten, but about one magnetic run in fifty ended in another state."}, "notes": ["The moments are spins alone, and a site's is that within a sphere whose radius is about 0.4 of its atom's shortest bond.", "A label such as Co1 counts that element's sites, in the structure's order.", "The polarisation is averaged over about 0.1 eV.", "Moments that are too large can reverse the polarisation's sign, as they do in iron.", "r²SCAN puts the magnetic metals Cr, Fe and Co too low in energy beside many of their compounds, so one that has been made can seem unstable, most of all where that element is among its competing phases.", "In our tests r²SCAN made most magnetic metals' net moments too large, a few by over half. A weak moment can be several times too large, and even a large one may not be real."], "caution": "Some of these results are doubtful; see the notes after them.", "structure": {"cell": {"a": 4.098, "c": 5.8}, "sites": [["Mn", "2g", 0, 0.5, 0.242], ["Co", "1a", 0, 0, 0], ["Co", "1c", 0.5, 0.5, 0.5], ["Ni", "1b", 0.5, 0.5, 0], ["Rh", "1d", 0, 0, 0.5], ["Al", "2g", 0, 0.5, 0.7531]], "relaxed_in": "r²SCAN", "starting_structure": "a calculated one from the Open Quantum Materials Database"}, "values": {"magnetic_order": "ferromagnetic", "kind_of_order_is_decided_in_this_method": true, "net_moment_μB_per_formula_unit": 9.15, "magnetisation_T": 1.09, "site_moments_μB": {"Mn": 3.33, "Co1": 1.24, "Co2": 1.14, "Ni": 0.59, "Rh": 0.19, "Al": -0.09}, "spin_polarisation_at_fermi_level_percent": 56, "list_of_orders": [{"order": "parallel spins", "energy_meV_per_magnetic_atom": 0}, {"order": "spins opposed in none of the Co1–Mn pairs at 2.48 Å, half of the Co2–Mn pairs at 2.54 Å and none of the Mn–Mn pairs at 4.03 Å", "energy_meV_per_magnetic_atom": 61}, {"order": "spins opposed in half of the Co1–Mn pairs at 2.48 Å, none of the Co2–Mn pairs at 2.54 Å and all of the Mn–Mn pairs at 4.03 Å", "energy_meV_per_magnetic_atom": 106}]}, "ground_state": {"method": "r²SCAN", "program": "dft", "energy_above_hull_meV_per_atom": 53}, "notes_on_the_results": {"notes": ["By their coarse meshes of k-points, the list's energies can be several meV off.", "This is the lowest state found from 12 collinear starts. The list's distances and energies, per Mn or Co or Ni atom, are from rougher runs with fewer k-points, on the structure relaxed from parallel spins. With the two compared states relaxed and with the full k-points, the best other state of short period (spins opposed in half of the Co1–Mn pairs at 2.48 Å, half of Co2–Mn at 2.54 Å and all of Mn–Mn at 4.03 Å) lies 128 meV per Mn or Co or Ni atom higher. An order that turns over less often, as with two layers up and two down, or unevenly, as with one spin in four, lies closer to parallel spins, at +56 meV per Mn or Co or Ni atom with the full k-points, but isn't counted as the best other state. At least one more order whose period is longer than the shortest in its direction lies closer too, and isn't counted either. The list leaves out further states, from +134 up.", "It isn't a half-metal: the minority spin has a gap of 0.47 eV, but the Fermi level lies 0.26 eV below it."]}}